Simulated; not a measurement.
{"formula": "C18H30O2", "space_group": "P-1", "property": "effective masses", "method": {"name": "r²SCAN+rVV10 without spin–orbit coupling or phonons, as the bare bands' conductivity masses, averaged over each edge's carriers at 300 K", "program": "The DFT code and BoltzTraP2 26.3.1"}, "notes": ["A carrier's mass is the harmonic mean over directions.", "The distance to the next band is the least at one k-point, among the states within 0.1 eV of the edge.", "A density-of-states mass gives the effective density of states at 300 K, and can lie under the conductivity mass where a band isn't parabolic.", "Values are capped at 50 mₑ. A heavier mass is only rough, and the interpolation's noise can make it far too light.", "Coordinates of k are in the reciprocal axes of the conventional cell.", "The remaining notes are on the crystal's structure and ground state.", "In a crystal of molecules, the gap in r²SCAN+rVV10 was typically 35 to 45% narrower than by G₀W₀ in our tests."], "caution": "Some of these results are doubtful; see the notes after them.", "structure": {"cell": {"a": 6.353, "b": 6.401, "c": 10.566, "alpha": 91.88, "beta": 105.73, "gamma": 108.59}, "sites": [["C", "2i", 0.0189, 0.2474, 0.3046], ["C", "2i", 0.1095, 0.3218, 0.9554], ["C", "2i", 0.2429, 0.8619, 0.7143], ["C", "2i", 0.2781, 0.0622, 0.6342], ["C", "2i", 0.3205, 0.6889, 0.6541], ["C", "2i", 0.3331, 0.0908, 0.9388], ["C", "2i", 0.375, 0.9346, 0.8616], ["C", "2i", 0.4549, 0.1515, 0.0733], ["C", "2i", 0.4732, 0.7785, 0.3333], ["H", "2i", -0.0337, 0.359, 0.8886], ["H", "2i", 0.053, 0.4005, 0.2589], ["H", "2i", 0.0507, 0.2387, 0.0346], ["H", "2i", 0.088, 0.1362, 0.262], ["H", "2i", 0.1126, 0.2909, 0.4105], ["H", "2i", 0.1669, 0.1545, 0.649], ["H", "2i", 0.2141, 0.9937, 0.5291], ["H", "2i", 0.2152, 0.637, 0.5506], ["H", "2i", 0.255, 0.4769, -0.0026], ["H", "2i", 0.2946, 0.541, 0.7051], ["H", "2i", 0.3514, 0.8636, 0.3404], ["H", "2i", 0.4147, 0.6914, 0.2326], ["H", "2i", 0.4173, 0.2719, 0.1293], ["H", "2i", 0.4601, 0.6531, 0.4011], ["H", "2i", 0.5028, 0.7536, 0.6562], ["O", "2i", 0.1699, 0.1804, 0.8762]], "relaxed_in": "r²SCAN+rVV10", "starting_structure": "a measured one from the Crystallography Open Database"}, "values": {"electron_mass_mₑ": 2.9, "electron_masses_by_direction_mₑ": {"at 6° from [1−11]": 2.0, "at 26° from the normal to the ac plane": 2.9, "at 17° from [10−1]": 5.6}, "electron_density_of_states_mass_mₑ": 2.6, "effective_density_of_conduction_states_at_300_K_per_cm3": 1e+20, "conduction_bottom_at": "zone-boundary point k = (0, 0.5, 0)", "distance_to_the_next_conduction_band_eV": 0.61, "hole_mass_mₑ": 3.6, "hole_masses_by_direction_mₑ": {"at 4° from [1−10]": 1.9, "at 5° from [110]": 3.3, "normal to the ab plane": "over 50"}, "hole_density_of_states_mass_mₑ": 3.9, "effective_density_of_valence_states_at_300_K_per_cm3": 1.9e+20, "valence_top_at": "zone-boundary point k = (−0.5, 0.5, 0.5)", "distance_to_the_next_valence_band_eV": 1.33}, "ground_state": {"method": "r²SCAN+rVV10", "program": "dft", "energy_above_hull_meV_per_atom": 109, "magnetic_order": "none"}, "notes_on_the_results": {"notes": ["Holes, whose edge lies at the zone-boundary point k = (−0.5, 0.5, 0.5): 1.94 mₑ at 4° from [1−10], 3.34 at 5° from [110] and 81 normal to the ab plane, with a harmonic mean of 3.62. Their density-of-states mass, with all bands and valleys, is 3.85 mₑ. At the edge's own wavevector, the next band lies 1.45 eV lower. Among the states within 0.1 eV of the edge, that vertical distance falls to about 1.33 eV.", "The remaining notes are on the crystal's structure and ground state.", "Its volume ends 6% smaller than in the measured structure from which it began. The calculation leaves out thermal and zero-point expansion."], "on_the_method": {"known_error": "We have no test on crystals of molecules or on bands as narrow as its holes', whose masses depend strongly on the functional, and whose real carriers often hop as small polarons."}}, "run_times": {"this_property": ["r²SCAN+rVV10 single point with band energies, 5 runs (50 atoms, 24 k-points): from 6 s (bands at 20 k-points) to 60 s (bands at 320 k-points) on 16 vCPUs, summing to 1.9 min.", "BoltzTraP2, band interpolation and Boltzmann transport (50 atoms, 2 bands, 352 irreducible k-points): 5 s on 4 vCPUs (AMD EPYC).", "Together these used 31 vCPU-minutes."]}}